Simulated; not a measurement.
{"formula": "YHf3", "space_group": "P6_3/mmc", "property": "electric field gradients and quadrupole couplings", "method": {"name": "r²SCAN", "program": "dft", "known_error": "In our tests on 74 crystals, 83 quadrupole couplings of various elements lay typically 10% from the measured ones, and within 25% four times in five, though small ones can be far off."}, "notes": ["The gradients are for atoms at rest. Vzz is the tensor's principal value of largest size. A coupling is the size of eQVzz/h, for the isotope's tabulated quadrupole moment Q (Stone, IAEA, INDC(NDS)-0833, 2021).", "Spin–orbit coupling is left out, which can move the gradients at and beside Hf. In our tests it moved some heavy elements' by next to nothing, and Bi's in Bi₂Se₃ by over half."], "caution": "Some of these results are doubtful; see the notes after them.", "structure": {"cell": {"a": 6.627, "c": 5.132}, "sites": [["Y", "2c", "1/3", "2/3", 0.25], ["Hf", "6h", 0.8406, 0.6812, 0.25]], "relaxed_in": "r²SCAN", "starting_structure": "a guess, made by putting other elements into another crystal's structure, and relaxing or resizing it with learned potentials"}, "values": {"sites": {"Y": {"Vzz_1e21_V_per_m2": 6.89, "asymmetry": 0.0}, "Hf": {"Vzz_1e21_V_per_m2": 10.5, "asymmetry": 0.29, "Vzz_axis": "along c", "isotope": "177Hf", "quadrupole_coupling_size_MHz": 855, "highest_NQR_line_MHz": 182}}}, "ground_state": {"method": "r²SCAN", "program": "dft", "energy_above_hull_meV_per_atom": 116, "magnetic_order": "none"}, "notes_on_the_results": {"notes": ["At Y, a coarser mesh of k-points may change the gradient by up to a quarter, or by 0.04 × 10²¹ V/m² where it is small."]}, "run_times": {"this_property": ["r²SCAN single point with electric field gradients (8 atoms, 2,352 k-points): 25 s on 16 vCPUs (Intel Xeon).", "r²SCAN single point with electric field gradients (8 atoms, 1,300 k-points): 51 s on 4 vCPUs (Intel Xeon).", "Together these used 10 vCPU-minutes."]}}